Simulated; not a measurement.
{"step": "Ti(NH)I* → TiNI* + H*", "face": "TiN(100)", "about": "Part of a network of reactions for the thermal atomic layer deposition of TiN on itself. The slab was cut from the crystal at rev-vdW-DF2's lattice (a = 4.230 Å), and is 6.4 Å thick, with its lowest 50% of atoms held and N and Ti outermost. In rev-vdW-DF2 it had the lowest surface energy of 6 endings with the film's own formula, of 6 low-index faces that aren't polar, each in its smallest cell. In rev-vdW-DF2's tests of this slab with Cl, CO and an adatom, a finer k-mesh than the energies' moved an energy of adsorption by up to 0.03 eV (1.4%), a wider cell (where the site was the same) by 0.010 eV (0.5%), and more held layers by 0.12 eV (6.2%), where the percentages are of those energies' mean size. Its low work function can bring the program's warning of density in the vacuum, but 7.5 Å more vacuum moved the energies of NH₃, NH₂ and Br by under 0.001 eV (0.1% of their binding). Vibrations are taken on a rigid slab, so by the reduced mass the stretch of a bond to one of its N, other than H's, can be a quarter or more too low.", "method": "Plane-wave PAW DFT in our DFT code. rev-vdW-DF2 made the structures and vibrations, from starts that learned potentials proposed, and r²SCAN+rVV10, optB88-vdW and RPBE are single points on those structures. optB88-vdW is close kin to rev-vdW-DF2, so their agreement shows little, and RPBE has no dispersion, so it binds large fragments too weakly. A star marks what is adsorbed. Each fragment is alone in its cell on a clean face, where a film that grows is crowded and rough. Energies are electronic, with no zero-point energy unless they say so. The slab is Ti48N48, with its lowest 48 atoms held, in a cell of 1.07 nm² by 22.5 Å, with a dipole correction. Its k-mesh is 2×2 shifted for structures and 3×3 for energies, which are extrapolated from a Gaussian smearing of 0.2 eV. Each energy had a search for lower electronic states. rev-vdW-DF2's also tested for a magnet, and the other methods have spin only where it found one. Wavenumbers are with the slab held still, so by the reduced mass the stretch of a bond to one of its atoms is too low, by up to about half where that atom is much the lighter. Reactants and products are each at their lowest found, and apart, from runs that aren't among those timed here. Atoms count as bonded within 1.22 times the sum of their covalent radii plus 0.1 Å, and hollows of different stacking aren't told apart.", "search": "The learned potential PET-MAD began 18 scans and 40 guesses with the bonds half made, and refined the lowest, which it also tried at 24 other places. Another learned potential climbed from 32 copies of the lowest tops. DFT tried 2 of the lowest paths, and a lower one may exist. Moves between sites and conformers are taken to be faster than the step. One calculator jumped between all these structures, which is the likely cause of any warning on its trajectory's energy.", "known_errors": ["Against 15 barriers of small molecules on Ru, Rh, Ir and NiAl, derived from measurements (three are those of functionals that match molecular beams, one of them RPBE), the mean absolute error was 0.41 eV (46% of the mean size) in rev-vdW-DF2, 0.50 (55%) in r²SCAN+rVV10, 0.35 (39%) in optB88-vdW and 0.16 (18%) in RPBE. On average rev-vdW-DF2 put the 7 from the gas 0.56 eV (77%) too low, the 5 splittings on the surface 0.29 eV (31%) too low and the 3 recombinations 0.28 eV (22%) too high. In rev-vdW-DF2, 29 differences between them of over 0.2 eV (0.87 on average) were 58% off, and 86% had the right sign. So rev-vdW-DF2 missed our pass mark (0.2 eV and 25%, with differences under 50% off and 85% right in sign). RPBE met it. Trends between faces are barely tested. No measured case had a halogen, a precursor or a large ligand, or was on Mo or a silicide.", "In all 26 whole reactions that were checked against tabulated enthalpies (of metal halides, carbonyls and RuO₄), all four methods put the way from the gaseous precursor to the film too far uphill, by a mean 1.6 to 1.9 eV a molecule (47% to 57% of the mean size). Their spread doesn't show this error, and how it's shared among the steps is unknown.", "A random 162 steps were searched again on PET-MAD alone, about three times as hard and from another seed. In rev-vdW-DF2 its top was over 0.1 eV lower (about 14% of a typical barrier) in 24, and that much higher in 11. Only 10 of the lower ones were converged saddles that lead to the products, and those were at most 0.5 eV lower.", "As a test of the program alone, VASP made r²SCAN+rVV10 single points on the same structures for 1099 steps of smaller fragments without spin. Its barriers differed from our DFT code's by a mean 0.004 eV (0.6% of their mean size), and by at most 0.03."], "outcome": "The top is a saddle that was converged on DFT's forces, with a negative curvature along its mode. DFT relaxations from its two sides gave the structures before and after it. Those could stop at 0.05 eV/Å, so either may be a shelf and no true minimum.", "top_above_the_reactants_eV": {"rev-vdW-DF2": 0.91, "r²SCAN+rVV10": 0.97, "optB88-vdW": 0.92, "RPBE": 0.97, "range": "0.06 eV, 6% of their mean size (0.06 eV without RPBE)"}, "reaction_energy_eV": {"rev-vdW-DF2": 0.94, "r²SCAN+rVV10": 0.76, "optB88-vdW": 0.83, "RPBE": 0.84, "range": "0.18 eV, 21% of their mean size (0.18 eV without RPBE)", "signs": "agree"}, "rates": {"about": "By transition-state theory, at kT/h over the highest in free energy of the top and the two sides, with no tunnelling, diffusion or count of equivalent paths. Where two fragments meet, a constant is per site, and is to be multiplied by both coverages. The adsorbate's atoms vibrate harmonically on a rigid slab, with imaginary modes and those under 50 cm⁻¹ raised to that, which understates the entropy of what is loosely bound.", "°C": [200, 300, 400], "forward": {"rev-vdW-DF2_zero_point_change_to_the_top_eV": -0.1, "rev-vdW-DF2_prefactor_over_the_top_at_300_°C_per_s": "2.3e+12", "log10_rate_constant_per_s": {"rev-vdW-DF2": [3.8, 5.3, 6.4], "r²SCAN+rVV10": [3.2, 4.8, 5.9], "optB88-vdW": [3.6, 5.1, 6.2], "RPBE": [3.1, 4.8, 5.9], "range": [0.7, 0.5, 0.5], "range_without_RPBE": [0.6, 0.5, 0.5]}}, "backward": {"rev-vdW-DF2_zero_point_change_to_the_top_eV": 0.0, "rev-vdW-DF2_prefactor_over_the_top_at_300_°C_per_s": "3.8e+12", "log10_rate_constant_per_s": {"rev-vdW-DF2": [12.9, 12.9, 12.8], "r²SCAN+rVV10": [10.4, 10.8, 11.1], "optB88-vdW": [11.6, 11.7, 11.9], "RPBE": [11.1, 11.4, 11.6], "range": [2.5, 2.1, 1.7], "range_without_RPBE": [2.5, 2.1, 1.7]}}}, "in_rev-vdW-DF2": {"apart": {"Ti(NH)I*": "Ti to 1 N and 4 Ti; I to 1 Ti; N to 1 Ti", "TiNI*": "Ti to 1 N and 4 Ti; I to 1 Ti; N to 1 Ti", "H*": "H to 1 Ti"}, "along_the_path": {"before": {"eV_against_the_top_on_the_structures_mesh": -0.92, "parting_N3–H4_Å": 1.02, "bonded": "Ti to 1 N and 4 Ti; I to 1 Ti; N to 1 Ti"}, "top": {"eV_against_the_top_on_the_structures_mesh": 0.0, "parting_N3–H4_Å": 1.43, "bonded": "Ti to 1 N and 4 Ti; I to 1 Ti; N to 1 Ti"}, "after": {"eV_against_the_top_on_the_structures_mesh": -1.18, "parting_N3–H4_Å": 2.76, "bonded": "Ti to 1 N and 4 Ti; I to 1 Ti; N to 1 Ti; H to 1 Ti"}}, "at_the_top": {"bonds_to_the_slab_Å": {"Ti1–N(s)": [1.93], "Ti1–Ti(s)": [2.81, 2.89, 3.04, 3.11], "I2–Ti(s)": [3.09], "N3–Ti(s)": [1.95]}, "own_bonds_Å": {"Ti1–I2": 2.74, "Ti1–N3": 1.78, "Ti1–H4": 1.77}, "bader_charge_e": -0.53, "bader_charges_e": {"Ti1": 1.37, "I2": -0.64, "N3": -1.14, "H4": -0.13}, "work_function_eV": {"clean": 3.17, "with_it": 4.17}, "d_band_centre_of_the_bonded_atoms_when_clean_eV": 0.79, "largest_move_of_a_slab_atom_Å": 0.31, "wavenumbers_cm-1": "1215i 29 55 93 128 220 243 339 500 773 797 1638", "structure_Å": "Ti1 0.00 0.00 1.94; I2 -0.18 2.52 3.00; N3 0.23 -1.76 2.04; H4 -1.13 -1.36 1.89; Ti(s) -0.31 2.25 -0.08; Ti(s) 2.28 0.49 -0.12; Ti(s) -2.05 -0.37 -0.07; Ti(s) 0.57 -2.09 0.15; N(s) 0.12 0.09 0.02"}}, "notes": ["In rev-vdW-DF2 the top lies below the reactants or the products, so the barrier is only the rise to the higher of those."], "run_times": ["a search for a fragment's poses with the learned potential PET-MAD (100 atoms): 364 s on 16 vCPUs (AMD EPYC).", "a search for a step's saddles with the learned potential PET-MAD (100 atoms): 1,086 s on 16 vCPUs (Intel Xeon).", "rev-vdW-DF2 search for a saddle and its ends in our DFT code, with the learned potential PET-MAD choosing the steps (100 atoms): 665 s on 16 vCPUs (AMD EPYC).", "rev-vdW-DF2 relaxation of a slab in our DFT code (96 atoms): 72 s on 16 vCPUs (Intel Xeon).", "rev-vdW-DF2 single point on a slab in our DFT code, with a search for lower electronic states, 3 runs (96 to 100 atoms): 50 to 466 s each on 16 vCPUs (AMD EPYC, Intel Xeon).", "r²SCAN+rVV10 single point on a slab in our DFT code, with a search for lower electronic states, 2 runs (96 to 100 atoms): 131 to 308 s each on 16 vCPUs (AMD EPYC, Intel Xeon).", "optB88-vdW single point on a slab in our DFT code, with a search for lower electronic states, 2 runs (96 to 100 atoms): 53 to 105 s each on 16 vCPUs (AMD EPYC, Intel Xeon).", "RPBE single point on a slab in our DFT code, with a search for lower electronic states, 2 runs (96 to 100 atoms): 37 to 47 s each on 16 vCPUs (AMD EPYC, Intel Xeon).", "searches for saddles and their ends with a learned potential, and not DFT (100 atoms): 19 s on one shared H100.", "rev-vdW-DF2 force constants of an adsorbate by finite differences in our DFT code (100 atoms): 698 s on 16 vCPUs (Intel Xeon)."]}